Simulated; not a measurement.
{"formula": "C20H30Se", "space_group": "C2", "property": "electric field gradients and quadrupole couplings", "method": {"name": "r²SCAN+rVV10", "program": "dft", "known_error": "In our tests on 74 crystals, 83 quadrupole couplings of various elements lay typically 10% from the measured ones, and within 25% four times in five, though small ones can be far off."}, "notes": ["The gradients are for atoms at rest. Vzz is the tensor's principal value of largest size. A coupling is the size of eQVzz/h, for the isotope's tabulated quadrupole moment Q (Stone, IAEA, INDC(NDS)-0833, 2021). A site's number counts its element's sites in the structure's order.", "Our tests had no ²H. Where water or a CH₃, NH₃ or NH₄ group turns, a measured coupling is an average, and can be far smaller.", "The remaining notes are on the crystal's structure and ground state.", "In a crystal of molecules, the gap in r²SCAN+rVV10 was typically 35 to 45% narrower than by G₀W₀ in our tests."], "values": {"sites": {"C1": {"Vzz_1e21_V_per_m2": 0.42, "asymmetry": 0.54}, "C2": {"Vzz_1e21_V_per_m2": -0.81, "asymmetry": 0.54}, "C3": {"Vzz_1e21_V_per_m2": 2.61, "asymmetry": 0.25}, "C4": {"Vzz_1e21_V_per_m2": 1.89, "asymmetry": 0.75}, "C5": {"Vzz_1e21_V_per_m2": -0.33, "asymmetry": 0.66}, "C6": {"Vzz_1e21_V_per_m2": 2.48, "asymmetry": 0.67}, "C7": {"Vzz_1e21_V_per_m2": 0.37, "asymmetry": 0.49}, "C8": {"Vzz_1e21_V_per_m2": -0.27, "asymmetry": 0.65}, "C9": {"Vzz_1e21_V_per_m2": 0.42, "asymmetry": 0.47}, "C10": {"Vzz_1e21_V_per_m2": 0.35, "asymmetry": 0.35}, "H1": {"Vzz_1e21_V_per_m2": 2.84, "asymmetry": 0.03, "Vzz_axis": "towards a neighbouring C", "isotope": "2H", "quadrupole_coupling_size_MHz": 0.196, "highest_NQR_line_MHz": 0.149}, "H2": {"Vzz_1e21_V_per_m2": 2.81, "asymmetry": 0.03, "Vzz_axis": "towards a neighbouring C", "isotope": "2H", "quadrupole_coupling_size_MHz": 0.194, "highest_NQR_line_MHz": 0.147}, "H3": {"Vzz_1e21_V_per_m2": 2.83, "asymmetry": 0.02, "Vzz_axis": "towards a neighbouring C", "isotope": "2H", "quadrupole_coupling_size_MHz": 0.196, "highest_NQR_line_MHz": 0.148}, "H4": {"Vzz_1e21_V_per_m2": 2.73, "asymmetry": 0.01, "Vzz_axis": "towards a neighbouring C", "isotope": "2H", "quadrupole_coupling_size_MHz": 0.189, "highest_NQR_line_MHz": 0.142}, "H5": {"Vzz_1e21_V_per_m2": 2.74, "asymmetry": 0.02, "Vzz_axis": "towards a neighbouring C", "isotope": "2H", "quadrupole_coupling_size_MHz": 0.19, "highest_NQR_line_MHz": 0.143}, "H6": {"Vzz_1e21_V_per_m2": 2.8, "asymmetry": 0.03, "Vzz_axis": "towards a neighbouring C", "isotope": "2H", "quadrupole_coupling_size_MHz": 0.193, "highest_NQR_line_MHz": 0.146}, "H7": {"Vzz_1e21_V_per_m2": 2.83, "asymmetry": 0.04, "Vzz_axis": "towards a neighbouring C", "isotope": "2H", "quadrupole_coupling_size_MHz": 0.196, "highest_NQR_line_MHz": 0.148}, "H8": {"Vzz_1e21_V_per_m2": 2.87, "asymmetry": 0.06, "Vzz_axis": "towards a neighbouring C", "isotope": "2H", "quadrupole_coupling_size_MHz": 0.198, "highest_NQR_line_MHz": 0.152}, "H9": {"Vzz_1e21_V_per_m2": 2.74, "asymmetry": 0.02, "Vzz_axis": "towards a neighbouring C", "isotope": "2H", "quadrupole_coupling_size_MHz": 0.19, "highest_NQR_line_MHz": 0.143}, "H10": {"Vzz_1e21_V_per_m2": 2.72, "asymmetry": 0.02, "Vzz_axis": "towards a neighbouring C", "isotope": "2H", "quadrupole_coupling_size_MHz": 0.188, "highest_NQR_line_MHz": 0.142}, "H11": {"Vzz_1e21_V_per_m2": 2.8, "asymmetry": 0.03, "Vzz_axis": "towards a neighbouring C", "isotope": "2H", "quadrupole_coupling_size_MHz": 0.194, "highest_NQR_line_MHz": 0.146}, "H12": {"Vzz_1e21_V_per_m2": 2.7, "asymmetry": 0.01, "Vzz_axis": "towards a neighbouring C", "isotope": "2H", "quadrupole_coupling_size_MHz": 0.186, "highest_NQR_line_MHz": 0.14}, "H13": {"Vzz_1e21_V_per_m2": 2.71, "asymmetry": 0.02, "Vzz_axis": "towards a neighbouring C", "isotope": "2H", "quadrupole_coupling_size_MHz": 0.187, "highest_NQR_line_MHz": 0.141}, "H14": {"Vzz_1e21_V_per_m2": 2.76, "asymmetry": 0.04, "Vzz_axis": "towards a neighbouring C", "isotope": "2H", "quadrupole_coupling_size_MHz": 0.191, "highest_NQR_line_MHz": 0.145}, "H15": {"Vzz_1e21_V_per_m2": 2.8, "asymmetry": 0.03, "Vzz_axis": "towards a neighbouring C", "isotope": "2H", "quadrupole_coupling_size_MHz": 0.193, "highest_NQR_line_MHz": 0.146}, "Se": {"Vzz_1e21_V_per_m2": -58.0, "asymmetry": 0.43}}}, "structure": {"cell": {"a": 11.121, "b": 6.768, "c": 12.137, "beta": 109.61}, "sites": [["C", "4c", 0.1014, 0, 0.3232], ["C", "4c", 0.1034, 0.4562, 0.7297], ["C", "4c", 0.1295, 0.0392, -0.0014], ["C", "4c", 0.1751, 0.756, 0.137], ["C", "4c", 0.1764, 0.3369, 0.663], ["C", "4c", 0.1876, 0.9476, 0.1149], ["C", "4c", 0.1973, 0.6748, 0.5747], ["C", "4c", 0.23, 0.5719, 0.7851], ["C", "4c", 0.2394, 0.0252, 0.3296], ["C", "4c", 0.2454, 0.6745, 0.2566], ["H", "4c", 0.0271, 0.546, 0.6713], ["H", "4c", 0.0497, 0.1385, 0.2956], ["H", "4c", 0.0511, 0.8851, 0.2622], ["H", "4c", 0.0677, 0.3769, 0.7907], ["H", "4c", 0.0816, 0.932, 0.9308], ["H", "4c", 0.097, 0.9632, 0.4096], ["H", "4c", 0.101, 0.715, 0.5707], ["H", "4c", 0.1173, 0.6567, 0.0695], ["H", "4c", 0.1226, 0.2801, 0.5759], ["H", "4c", 0.178, 0.6065, 0.2938], ["H", "4c", 0.192, 0.6169, 0.489], ["H", "4c", 0.1986, 0.1234, 0.9717], ["H", "4c", 0.191, 0.0544, 0.75], ["H", "4c", 0.2271, 0.7269, 0.8093], ["H", "4c", 0.254, 0.8104, 0.5892], ["Se", "2a", 0, 0.2382, 0]], "relaxed_in": "r²SCAN+rVV10", "starting_structure": "a measured one from the Crystallography Open Database"}, "ground_state": {"method": "r²SCAN+rVV10", "program": "dft", "energy_above_hull_meV_per_atom": 139, "magnetic_order": "none"}, "notes_on_the_results": {"notes": ["The remaining notes are on the crystal's structure and ground state.", "Its volume ends 6% smaller than in the measured structure from which it began. The calculation leaves out thermal and zero-point expansion."]}, "run_times": {"this_property": ["r²SCAN+rVV10 single point with electric field gradients (51 atoms, 96 k-points): 20 s on 16 vCPUs (AMD EPYC)."]}}